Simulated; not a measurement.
{"formula": "CsAuPSeS2", "space_group": "C2/m", "property": "refractive index and optical absorption", "method": {"name": "r²SCAN+rVV10 by independent particles, moved to HSE06's gap, without excitons, local fields, phonons or spin–orbit coupling", "program": "dft", "known_error": "In our tests on 54 crystals with direct gaps over 1.2 eV, it missed the refractive index measured below the gap by 3% on average, while Abbe numbers were about a quarter too high, and absorption near the edge was often only half the measured."}, "notes": ["Local fields, which are strong in a molecule or a molecular ion, would lower the index most along its bonds, and can halve the birefringence. If p, d or f levels of Au form a band edge, spin–orbit coupling mixes them, which can brighten a weak or forbidden transition, though not one that parity forbids, and can shrink the spread between polarisations.", "The onsets share the error of HSE06's gap. In our tests on 150 semiconductors to which it gave 1 to 4 eV, HSE06 missed the measured gap by 0.3 eV on average, and was up to about 1 eV too narrow in ionic ones.", "Coordinates of k are in the reciprocal axes of the conventional cell.", "The remaining notes are on the crystal's structure and ground state.", "The gap in r²SCAN+rVV10 is typically 20 to 30% too narrow, by our tests."], "caution": "Some of these results are doubtful; see the notes after them.", "values": {"refractive_index_at_long_wavelengths": 2.3, "electronic_permittivity": 5.27, "refractive_index_at_589_nm": 2.43, "refractive_index_at_589_nm_by_polarisation": {"along b": 2.37, "at 21° from a": 2.42, "at 43° from c": 2.5}, "birefringence_at_long_wavelengths": 0.122, "birefringence_at_589_nm": 0.132, "abbe_number": null, "onset_of_direct_absorption_at_1_per_μm_eV": 2.84, "onset_above_band_gap_eV": 0.46, "onset_of_direct_absorption_at_10_per_μm_eV": 3.62, "direct_absorption_at_589_nm_per_μm": 0, "efficiency_of_an_ideal_solar_cell_0.5_μm_thick_by_direct_absorption_percent": 5.8}, "structure": {"cell": {"a": 12.534, "b": 7.245, "c": 7.954, "beta": 112.33}, "sites": [["Cs", "4i", 0.2057, 0, 0.7169], ["Au", "4g", 0, 0.2635, 0], ["P", "4i", 0.4681, 0, 0.346], ["Se", "4i", 0.284, 0, 0.2232], ["S", "8j", 0.0485, 0.262, 0.3088]], "relaxed_in": "r²SCAN+rVV10", "starting_structure": "a calculated one from the Open Quantum Materials Database"}, "ground_state": {"method": "r²SCAN+rVV10", "program": "dft", "energy_above_hull_meV_per_atom": 2, "magnetic_order": "none"}, "notes_on_the_results": {"notes": ["Every transition is moved up by 0.62 eV, which makes the least direct gap 2.38 eV, as in HSE06. That is also its band gap.", "The transition across r²SCAN+rVV10's least direct gap, at the zone-boundary point k = (0, 0, 0.5), is weak: its Kane energy 2|p|²/m is 0.02 eV, as a mean over polarisations. The first transition at that point whose mean Kane energy is 1 eV or more lies 1.27 eV higher.", "Direct absorption that is under 1 per μm, but can still matter in a thick piece, begins at the least direct gap of 2.38 eV.", "Some polarisation reaches 1 per μm at 2.82 eV, and at 3.02 eV all of them do, a spread of 0.20 eV. The first polarisation lies along b and the last at 6° from a, 90° apart.", "Up to 9 eV, the mean ε₂, smoothed by 0.1 eV, has peaks of 6.4 at 6.3 eV and 5.7 at 7.9 eV.", "The mean index rises by 0.1254 from 656 to 486 nm, for an Abbe number of 11.4, which doesn't count, since the crystal absorbs at or near those wavelengths.", "Sunlight (AM1.5G) offers 7.8 mA/cm² above the band gap of 2.38 eV, of which a film 500 nm thick on a mirror, with no reflection at its front, absorbs 3.1. With only the radiative loss of a perfect absorber with that gap, a film's efficiency would be 5.8%.", "Spin–orbit coupling, which is left out, narrows the least direct gap by 0.08 eV, and may move the onsets by as much."]}, "run_times": {"this_property": ["HSE06 single point with band energies (12 atoms, 30 k-points, bands at 3 k-points): 24 s on 16 vCPUs (Intel Xeon).", "r²SCAN+rVV10 single point with independent-particle optics (12 atoms, 48 k-points, 121 bands, k·p interpolation between the k-points): 86 s on 4 vCPUs (Intel Xeon).", "r²SCAN+rVV10 single point with independent-particle optics (12 atoms, 48 k-points, 1 k-point for the optics, 23 empty bands): 53 s on 4 vCPUs (Intel Xeon).", "Together these used 16 vCPU-minutes."]}}